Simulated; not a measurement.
{"formula": "SrIn2Al2", "space_group": "I4/mmm", "property": "plasma frequency and Fermi velocity", "method": {"name": "r²SCAN", "program": "The DFT code and BoltzTraP2 26.3.1", "known_error": "In our tests on 28 metals, its plasma frequencies missed the measured ones by 13% in the median and were mostly too high, most of all in the magnets Fe and FeSn, at 1.7 and 2.6 times the measured."}, "notes": ["BoltzTraP2 interpolated the bands from 7119 irreducible k-points. The sums over the Fermi surface are at 300 K, without spin–orbit coupling. The plasma frequency is Drude's, unscreened. All electrons are taken to have one mean free path λ, which isn't calculated. Correlations that make electrons heavier are left out."], "structure": {"cell": {"a": 4.632, "c": 11.83}, "sites": [["Sr", "2a", 0, 0, 0], ["In", "4e", 0, 0, 0.3811], ["Al", "4d", 0, 0.5, 0.25]], "relaxed_in": "r²SCAN", "starting_structure": "a calculated one from the Alexandria database"}, "values": {"plasma_frequency_eV": 4.44, "rms_fermi_velocity_1e5_m_per_s": 8.83, "resistivity_times_mean_free_path_1e-16_ohm_m2": 23.6, "lowest_plasma_frequency_eV": 2.41, "highest_plasma_frequency_eV": 5.17, "resistivity_times_mean_free_path_along_best_axis_1e-16_ohm_m2": 18.0, "resistivity_times_mean_free_path_along_worst_axis_1e-16_ohm_m2": 62.2}, "ground_state": {"method": "r²SCAN", "program": "dft", "energy_above_hull_meV_per_atom": 74, "magnetic_order": "none"}, "notes_on_the_results": {"notes": ["The plasma frequency is 5.17 eV in the ab plane and 2.41 along c, with a root mean square of 4.44. On their own k-mesh, these sums have 0.25 states per eV and atom at the Fermi level.", "The resistivity times λ is 18.0 × 10⁻¹⁶ Ω m² in the ab plane and 62.2 along c, with a harmonic mean of 23.6."]}, "run_times": {"this_property": ["r²SCAN single point with band energies, 7 runs (5 atoms, 400 k-points): from 11 s (bands at 153 k-points) to 20 s (bands at 320 k-points) on 4 vCPUs (Intel Xeon), summing to 1.8 min.", "r²SCAN single point with band energies, 5 runs (5 atoms, 400 k-points): from 4 s (bands at 387 k-points) to 25 s (bands at 2,616 k-points) on 16 vCPUs, summing to 79 s.", "BoltzTraP2, band interpolation and Boltzmann transport, 5 runs (5 atoms): from 7 s (4 bands, 65 irreducible k-points) to 56 s (5 bands, 2,616 irreducible k-points) on 4 vCPUs (Intel Xeon), summing to 1.7 min.", "BoltzTraP2, band interpolation and Boltzmann transport (5 atoms, 5 bands, 7,119 irreducible k-points): 3.5 min on 32 vCPUs (AMD EPYC).", "Together these used 2.5 vCPU-hours."]}}